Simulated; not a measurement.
{"formula": "MgFeGe", "space_group": "Pnma", "property": "relaxed structure and formation energy", "method": {"name": "r²SCAN", "program": "dft", "known_error": "On magnetic metals in our tests, it missed measured formation enthalpies by 0.08 eV per atom and volumes by 2% on average. Its competing phases and elements may have used any of our builds. Put on one zero, their energies agreed within 0.13 meV per atom in nine of ten, but about one magnetic run in fifty ended in another state."}, "notes": ["A learned potential took the relaxation's first steps, and DFT finished it. No distortion of lower symmetry was looked for, except any that an order of spins or orbitals brings, so the crystal may be unstable against one.", "The hull is built from a list of measured and predicted phases of these elements, in the same method. Most of those were relaxed by a learned potential and then loosely by DFT, which in a few left the potential's cell as it was.", "In our tests the cohesive energies of 22 transition metals missed by 0.4 eV per atom on average, and a compound carries its elements' errors in proportion.", "The states at the Fermi level are averaged over about 0.1 eV.", "The formation energy is relative to hcp Mg, ferromagnetic bcc Fe and diamond Ge.", "r²SCAN puts the magnetic metals Cr, Fe and Co too low in energy beside many of their compounds, so one that has been made can seem unstable, most of all where that element is among its competing phases. In our tests, the formation energies of CoSb, Co₂P, Zr₂Co, HfCo₂, FeGe, FeSi and Cr₃Si lay about 0.1 to 0.2 eV per atom above measured ones, but those of Pt's alloys with Cr or Fe (CrPt₃, FePt, FePt₃ and Fe₃Pt) lay about as far below.", "r²SCAN can give a metal moments that are too large, or that the real one lacks, and can choose the wrong order."], "caution": "Some of these results are doubtful; see the notes after them.", "structure": {"cell": {"a": 6.74, "b": 3.963, "c": 7.305}, "sites": [["Mg", "4c", 0.0183, 0.25, 0.1756], ["Fe", "4c", 0.1244, 0.25, 0.5495], ["Ge", "4c", 0.2698, 0.25, 0.8712]], "relaxed_in": "r²SCAN", "before_relaxation": {"source": "a guess, made by putting other elements into another crystal's structure, and relaxing or resizing it with learned potentials", "space_group": "Pnma", "cell": {"a": 6.742, "b": 3.92, "c": 7.345}, "sites": [["Mg", "4c", 0.025, 0.25, 0.1755], ["Fe", "4c", 0.12, 0.25, 0.5474], ["Ge", "4c", 0.2627, 0.25, 0.8659]]}}, "values": {"formation_energy_eV_per_atom": -0.105, "energy_above_hull_meV_per_atom": 104, "cohesive_energy_eV_per_atom": 3.52, "band_gap_eV": 0.0, "states_at_fermi_level_per_eV_per_atom": 0.29, "unenhanced_sommerfeld_coefficient_mJ_per_K2_per_mol_of_atoms": 0.7, "density_g_per_cm3": 5.2, "volume_Å3_per_atom": 16.26, "magnetic_order": "antiferromagnetic", "kind_of_order_is_decided_in_this_method": true, "net_moment_μB_per_formula_unit": 0.0, "dimensions_of_bonding": 3, "is_polar": false, "nearest_neighbours_Å": {"Fe–Ge": 2.46, "Mg–Ge": 2.8}, "neighbours": {"Mg": "5 Ge (3 at 2.80 and 2 at 2.83 Å), 6 Fe at 2.82 to 3.25 Å and 2 Mg at 3.25 Å", "Fe": "4 Ge (1 at 2.46, 2 at 2.48 and 1 at 2.55 Å), 2 Fe at 2.70 Å and 6 Mg at 2.82 to 3.25 Å", "Ge": "4 Fe (1 at 2.46, 2 at 2.48 and 1 at 2.55 Å) and 5 Mg (3 at 2.80 and 2 at 2.83 Å)"}, "shortest_distances_of_other_pairs_Å": {"Ge–Ge": 3.81}, "lowest_mixture_of_other_formulas": [{"formula": "Mg2Ge", "space_group": "Fm-3m", "share_of_atoms": 0.5, "formation_energy_eV_per_atom": -0.351, "structure_is_from": "the Materials Project"}, {"formula": "Fe3Ge", "space_group": "Pm-3m", "share_of_atoms": 0.444, "formation_energy_eV_per_atom": -0.075, "structure_is_from": "the Materials Project"}, {"formula": "Ge", "share_of_atoms": 0.056}], "energy_above_that_mixture_meV_per_atom": 104}, "notes_on_the_results": {"notes": ["Another structure of this formula, one built by analogy with a form of MgCoGe, in space group P4/nmm, lies 61 meV per atom below the crystal. That structure has a formation energy of −0.166 eV per atom and 16.0 Å³ per atom, and is listed with 6 atoms in its primitive cell. On its own mesh of k-points, that structure's gap is zero in r²SCAN.", "The relaxed crystal is itself among the listed phases, one built by analogy with a form of MgNiGe.", "In its magnetic order, a distortion strains the crystal by up to 2.7% and shifts atoms by up to 0.09 Å, which is averaged out in the structure that is given.", "It has no gap, as the valence and conduction bands overlap, by at least 0.37 eV."]}, "run_times": {"relaxation_and_ground_state": ["The learned potential PET-OMat, first guess at the structure, which DFT may not use (12 atoms): 8 s on 4 vCPUs (AMD EPYC).", "r²SCAN single point, 15 runs (12 atoms): from 20 s (168 k-points, light settings) to 1.9 min (168 k-points, spin-polarised, light settings) on 4 vCPUs (Intel Xeon), summing to 12 min.", "r²SCAN single point, 21 runs (spin-polarised): from 9 s (12 atoms, 168 k-points, light settings) to 50 s (24 atoms, 250 k-points) on 16 vCPUs, summing to 9.1 min.", "r²SCAN relaxation, 13 runs (spin-polarised): from 29 s (12 atoms, 192 k-points, 8 steps) to 2.2 min (24 atoms, 5×5×5 k-mesh, 8 steps) on 16 vCPUs, summing to 14 min.", "r²SCAN single point with band energies, 3 runs (24 atoms, 250 k-points, spin-polarised): from 71 s (bands at 40 k-points) to 2.8 min (bands at 175 k-points) on 16 vCPUs (Intel Xeon), summing to 5.7 min.", "Together these used 8.4 vCPU-hours."]}}